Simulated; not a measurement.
{"formula": "Ca5PbBr12", "space_group": "C2/m", "property": "electric field gradients and quadrupole couplings", "method": {"name": "r²SCAN+rVV10", "program": "dft", "known_error": "In our tests on 74 crystals, 83 quadrupole couplings of various elements lay typically 10% from the measured ones, and within 25% four times in five, though small ones can be far off."}, "notes": ["The gradients are for atoms at rest. Vzz is the tensor's principal value of largest size. A coupling is the size of eQVzz/h, for the isotope's tabulated quadrupole moment Q (Stone, IAEA, INDC(NDS)-0833, 2021). A site's number counts its element's sites in the structure's order.", "Spin–orbit coupling is left out, which can move the gradients at and beside Pb. In our tests it moved some heavy elements' by next to nothing, and Bi's in Bi₂Se₃ by over half.", "We haven't compared a gradient at Pb with measurement, so the known error doesn't cover it.", "The remaining notes are on the crystal's structure and ground state.", "Without spin–orbit coupling, the gap in r²SCAN+rVV10 of a halide of Tl or Pb is typically about 10% too narrow.", "With spin–orbit coupling a gap in r²SCAN+rVV10 is usually too narrow, so it needn't be nearer the real one than the gap without."], "structure": {"cell": {"a": 7.379, "b": 12.781, "c": 12.716, "beta": 101.16}, "sites": [["Ca", "2a", 0, 0, 0], ["Ca", "4g", 0, 0.3336, 0], ["Ca", "4h", 0, 0.1667, 0.5], ["Pb", "2d", 0, 0.5, 0.5], ["Br", "4i", 0.1952, 0, 0.6283], ["Br", "4i", 0.3749, 0, 0.1244], ["Br", "8j", 0.1257, 0.1666, 0.877], ["Br", "8j", 0.2166, 0.3262, 0.6283]], "relaxed_in": "r²SCAN+rVV10", "starting_structure": "a calculated one from the Alexandria database"}, "values": {"sites": {"Ca1": {"Vzz_1e21_V_per_m2": 0.91, "asymmetry": 0.16, "isotope": "43Ca", "quadrupole_coupling_size_MHz": 0.901, "highest_NQR_line_MHz": 0.193}, "Ca2": {"Vzz_1e21_V_per_m2": 0.91, "asymmetry": 0.09, "isotope": "43Ca", "quadrupole_coupling_size_MHz": 0.898, "highest_NQR_line_MHz": 0.192}, "Ca3": {"Vzz_1e21_V_per_m2": 0.52, "asymmetry": 0.0, "isotope": "43Ca", "quadrupole_coupling_size_MHz": 0.509, "highest_NQR_line_MHz": 0.109}, "Pb": {"Vzz_1e21_V_per_m2": 6.41, "asymmetry": 0.0}, "Br1": {"Vzz_1e21_V_per_m2": 6.43, "asymmetry": 0.47, "Vzz_axis": "towards a neighbouring Pb", "isotope": "79Br", "quadrupole_coupling_size_MHz": 48.0, "highest_NQR_line_MHz": 24.9}, "Br2": {"Vzz_1e21_V_per_m2": -2.65, "asymmetry": 0.04, "Vzz_axis": "at 57° to its shortest bond (to Ca)", "isotope": "79Br", "quadrupole_coupling_size_MHz": 19.8, "highest_NQR_line_MHz": 9.88}, "Br3": {"Vzz_1e21_V_per_m2": -3.12, "asymmetry": 0.03, "Vzz_axis": "at 57° to its shortest bond (to Ca)", "isotope": "79Br", "quadrupole_coupling_size_MHz": 23.3, "highest_NQR_line_MHz": 11.7}, "Br4": {"Vzz_1e21_V_per_m2": 6.42, "asymmetry": 0.47, "Vzz_axis": "towards a neighbouring Pb", "isotope": "79Br", "quadrupole_coupling_size_MHz": 47.9, "highest_NQR_line_MHz": 24.8}}}, "ground_state": {"method": "r²SCAN+rVV10", "program": "dft", "energy_above_hull_meV_per_atom": 7, "magnetic_order": "none"}, "notes_on_the_results": {"notes": ["By Löwdin's projections, Br1's p orbital along the axis of Vzz holds 1.76 electrons, and the two across it 1.84 each on average; Br3's p orbital along the axis of Vzz holds 1.84 electrons, and the two across it 1.82 each on average; Br4's p orbital along the axis of Vzz holds 1.76 electrons, and the two across it 1.84 each on average. These counts move charge from anions to cations, so they compare only between sites with like neighbours, and to about 0.03 electron. In our tests an imbalance of under 0.2 electron followed the gradient poorly."]}, "run_times": {"this_property": ["r²SCAN+rVV10 single point with electric field gradients (18 atoms, 63 k-points): 17 s on 16 vCPUs (Intel Xeon).", "r²SCAN+rVV10 single point (18 atoms, 63 k-points): 22 s on 16 vCPUs (Intel Xeon).", "Together these used 10 vCPU-minutes."]}}